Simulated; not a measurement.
{"series": "on several surfaces: first MoF₆ binds at X–H and loses F as HF; and in this step H₂O replaces the grafted group's F with OH, releasing HF", "what_changes": "the surface", "about": "These values are gathered from the members' own records, and the series may have further members that aren't given here. A pair of members is compared in the methods that have both. The methods disagree on it if two put it in opposite orders, each by more than any stated margin, and it's otherwise too close to tell if one is within that margin. Signs are counted likewise. A percentage is null where the mean size is within the margin. Agreement between methods doesn't show that they're right.", "quantities": [{"quantity": "the barrier from the lowest earlier minimum on the surface to the saddle, in eV", "methods_and_checks": ["Plane-wave PAW DFT on slabs in the DFT code, with no zero-point terms. A learned potential proposed the structures, r²SCAN+rVV10 converged them, and any other method is a single point on those. This sort of step missed our check against measurements. Against 4 measured apparent activation energies, of silanes with silica's OH and of water with Al–CH₃, with zero-point terms added, r²SCAN+rVV10 was off by 0.27 eV on average (31% of their mean size), and too low in 2. On the same structures the error was 0.26 eV (30%) in HSE06-D3(BJ), 0.28 eV (33%) in rev-vdW-DF2, 0.48 eV (56%) in RPBE. Of 5 differences over 0.3 eV between those cases, r²SCAN+rVV10 had the right sign in 3, and was off by 0.45 eV (55%) on average. One reference was measured in supercritical CO₂, and one is our slope through two measured rates. No barrier of a metal precursor, or on a nitride, was checked. As a rough test of energies, one molecule's ligand exchanges in r²SCAN+rVV10 released this share of a whole cycle's measured heat, which includes the film's condensation: 72% for Al₂O₃. RPBE has no dispersion term, so can put a state that dispersion binds, as it does a large adsorbed molecule, far too high. The methods' agreement is therefore also counted without it."], "members": [{"member": "amorphous InGaZnO₄ with 6.9 OH per nm²", "note": "Its own record lists a doubt. It lies at whichever site of one amorphous patch its own search chose, so a difference from another member can be that of their sites. Its saddle is very loose, or another motion's.", "r²SCAN+rVV10": 0.76, "HSE06-D3(BJ)": 0.46, "rev-vdW-DF2": 0.52, "RPBE": 0.05}, {"member": "hydroxylated monoclinic HfO₂(-111), with 2.3 terminal OH and 2.3 bridging OH per nm²", "note": "Its own record lists a doubt. It counts from the gas bound at another site.", "r²SCAN+rVV10": 1.92, "HSE06-D3(BJ)": 2.0, "rev-vdW-DF2": 1.8, "RPBE": 1.8, "ωB97M-V": 1.98}, {"member": "hydroxylated α-Al₂O₃(0001), with 15.3 bridging OH per nm²", "note": "Its own record lists a doubt. Its saddle is very loose, or another motion's.", "r²SCAN+rVV10": 0.63, "HSE06-D3(BJ)": 0.84, "rev-vdW-DF2": 0.75, "RPBE": 1.21, "ωB97M-V": 0.77}], "agreement": {"margin": 0.03, "all methods but RPBE": {"on_each_member's_sign": {"agree": 3, "disagree": 0}, "on_each_pair's_order": {"agree": 2, "disagree": 1}}, "all methods": {"on_each_member's_sign": {"agree": 3, "disagree": 0}, "on_each_pair's_order": {"agree": 2, "disagree": 1}}, "HSE06-D3(BJ) against r²SCAN+rVV10": {"on_each_member's_sign": {"agree": 3, "disagree": 0}, "on_each_pair's_order": {"agree": 2, "disagree": 1}, "mean_difference": -0.00333, "mean_absolute_difference_as_percent_of_the_mean_size": 17.8, "mean_absolute_difference_in_changes_between_members_as_percent_of_their_mean_size": 39.5}, "rev-vdW-DF2 against r²SCAN+rVV10": {"on_each_member's_sign": {"agree": 3, "disagree": 0}, "on_each_pair's_order": {"agree": 2, "disagree": 1}, "mean_difference": -0.08, "mean_absolute_difference_as_percent_of_the_mean_size": 14.5, "mean_absolute_difference_in_changes_between_members_as_percent_of_their_mean_size": 27.9}, "ωB97M-V against r²SCAN+rVV10": {"on_each_member's_sign": {"agree": 2, "disagree": 0}, "on_each_pair's_order": {"agree": 1, "disagree": 0}, "mean_difference": 0.1, "mean_absolute_difference_as_percent_of_the_mean_size": 7.8, "mean_absolute_difference_in_changes_between_members_as_percent_of_their_mean_size": 6.2}, "RPBE against r²SCAN+rVV10": {"on_each_member's_sign": {"agree": 3, "disagree": 0}, "on_each_pair's_order": {"agree": 2, "disagree": 1}, "mean_difference": -0.0833, "mean_absolute_difference_as_percent_of_the_mean_size": 42.6, "mean_absolute_difference_in_changes_between_members_as_percent_of_their_mean_size": 100.0}}}, {"quantity": "the largest rise on the whole way from the reactants to the products, any desorption included, in eV", "methods_and_checks": ["Plane-wave PAW DFT on slabs in the DFT code, with no zero-point terms. A learned potential proposed the structures, r²SCAN+rVV10 converged them, and any other method is a single point on those. This sort of step missed our check against measurements. Against 4 measured apparent activation energies, of silanes with silica's OH and of water with Al–CH₃, with zero-point terms added, r²SCAN+rVV10 was off by 0.27 eV on average (31% of their mean size), and too low in 2. On the same structures the error was 0.26 eV (30%) in HSE06-D3(BJ), 0.28 eV (33%) in rev-vdW-DF2, 0.48 eV (56%) in RPBE. Of 5 differences over 0.3 eV between those cases, r²SCAN+rVV10 had the right sign in 3, and was off by 0.45 eV (55%) on average. One reference was measured in supercritical CO₂, and one is our slope through two measured rates. No barrier of a metal precursor, or on a nitride, was checked. As a rough test of energies, one molecule's ligand exchanges in r²SCAN+rVV10 released this share of a whole cycle's measured heat, which includes the film's condensation: 72% for Al₂O₃. RPBE has no dispersion term, so can put a state that dispersion binds, as it does a large adsorbed molecule, far too high. The methods' agreement is therefore also counted without it."], "members": [{"member": "amorphous InGaZnO₄ with 6.9 OH per nm²", "note": "Its own record lists a doubt. It lies at whichever site of one amorphous patch its own search chose, so a difference from another member can be that of their sites.", "r²SCAN+rVV10": 1.25, "HSE06-D3(BJ)": 0.79, "rev-vdW-DF2": 0.94, "RPBE": 0.68}, {"member": "hydroxylated monoclinic HfO₂(-111), with 2.3 terminal OH and 2.3 bridging OH per nm²", "note": "Its own record lists a doubt. It counts from the gas bound at another site.", "r²SCAN+rVV10": 1.92, "HSE06-D3(BJ)": 2.0, "rev-vdW-DF2": 1.8, "RPBE": 1.8, "ωB97M-V": 1.98}, {"member": "hydroxylated α-Al₂O₃(0001), with 15.3 bridging OH per nm²", "note": "Its own record lists a doubt. Its saddle is very loose, or another motion's.", "r²SCAN+rVV10": 0.63, "HSE06-D3(BJ)": 0.84, "rev-vdW-DF2": 0.75, "RPBE": 1.21, "ωB97M-V": 0.77}], "agreement": {"margin": 0.03, "all methods but RPBE": {"on_each_member's_sign": {"agree": 3, "disagree": 0}, "on_each_pair's_order": {"agree": 2, "disagree": 1}}, "all methods": {"on_each_member's_sign": {"agree": 3, "disagree": 0}, "on_each_pair's_order": {"agree": 2, "disagree": 1}}, "HSE06-D3(BJ) against r²SCAN+rVV10": {"on_each_member's_sign": {"agree": 3, "disagree": 0}, "on_each_pair's_order": {"agree": 2, "disagree": 1}, "mean_difference": -0.0567, "mean_absolute_difference_as_percent_of_the_mean_size": 19.7, "mean_absolute_difference_in_changes_between_members_as_percent_of_their_mean_size": 51.9}, "rev-vdW-DF2 against r²SCAN+rVV10": {"on_each_member's_sign": {"agree": 3, "disagree": 0}, "on_each_pair's_order": {"agree": 3, "disagree": 0}, "mean_difference": -0.103, "mean_absolute_difference_as_percent_of_the_mean_size": 14.5, "mean_absolute_difference_in_changes_between_members_as_percent_of_their_mean_size": 33.3}, "ωB97M-V against r²SCAN+rVV10": {"on_each_member's_sign": {"agree": 2, "disagree": 0}, "on_each_pair's_order": {"agree": 1, "disagree": 0}, "mean_difference": 0.1, "mean_absolute_difference_as_percent_of_the_mean_size": 7.8, "mean_absolute_difference_in_changes_between_members_as_percent_of_their_mean_size": 6.2}, "RPBE against r²SCAN+rVV10": {"on_each_member's_sign": {"agree": 3, "disagree": 0}, "on_each_pair's_order": {"agree": 2, "disagree": 1}, "mean_difference": -0.0367, "mean_absolute_difference_as_percent_of_the_mean_size": 33.4, "mean_absolute_difference_in_changes_between_members_as_percent_of_their_mean_size": 89.1}}}, {"quantity": "the saddle's energy from the gas, in eV", "methods_and_checks": ["Plane-wave PAW DFT on slabs in the DFT code, with no zero-point terms. A learned potential proposed the structures, r²SCAN+rVV10 converged them, and any other method is a single point on those. This sort of step missed our check against measurements. Against 4 measured apparent activation energies, of silanes with silica's OH and of water with Al–CH₃, with zero-point terms added, r²SCAN+rVV10 was off by 0.27 eV on average (31% of their mean size), and too low in 2. On the same structures the error was 0.26 eV (30%) in HSE06-D3(BJ), 0.28 eV (33%) in rev-vdW-DF2, 0.48 eV (56%) in RPBE. Of 5 differences over 0.3 eV between those cases, r²SCAN+rVV10 had the right sign in 3, and was off by 0.45 eV (55%) on average. One reference was measured in supercritical CO₂, and one is our slope through two measured rates. No barrier of a metal precursor, or on a nitride, was checked. As a rough test of energies, one molecule's ligand exchanges in r²SCAN+rVV10 released this share of a whole cycle's measured heat, which includes the film's condensation: 72% for Al₂O₃. RPBE has no dispersion term, so can put a state that dispersion binds, as it does a large adsorbed molecule, far too high. The methods' agreement is therefore also counted without it."], "members": [{"member": "amorphous InGaZnO₄ with 6.9 OH per nm²", "note": "Its own record lists a doubt. It lies at whichever site of one amorphous patch its own search chose, so a difference from another member can be that of their sites. Its saddle is very loose, or another motion's.", "r²SCAN+rVV10": -0.28, "HSE06-D3(BJ)": -0.39, "rev-vdW-DF2": -0.34, "RPBE": -0.28}, {"member": "hydroxylated monoclinic HfO₂(-111), with 2.3 terminal OH and 2.3 bridging OH per nm²", "note": "Its own record lists a doubt.", "r²SCAN+rVV10": 0.45, "HSE06-D3(BJ)": 0.6, "rev-vdW-DF2": 0.49, "RPBE": 0.97, "ωB97M-V": 0.62}, {"member": "hydroxylated α-Al₂O₃(0001), with 15.3 bridging OH per nm²", "note": "Its own record lists a doubt. Its saddle is very loose, or another motion's.", "r²SCAN+rVV10": -0.08, "HSE06-D3(BJ)": 0.16, "rev-vdW-DF2": 0.08, "RPBE": 0.92, "ωB97M-V": 0.11}], "agreement": {"margin": 0.03, "all methods but RPBE": {"on_each_member's_sign": {"agree": 2, "disagree": 1}, "on_each_pair's_order": {"agree": 3, "disagree": 0}}, "all methods": {"on_each_member's_sign": {"agree": 2, "disagree": 1}, "on_each_pair's_order": {"agree": 3, "disagree": 0}}, "HSE06-D3(BJ) against r²SCAN+rVV10": {"on_each_member's_sign": {"agree": 2, "disagree": 1}, "on_each_pair's_order": {"agree": 3, "disagree": 0}, "mean_difference": 0.0933, "mean_absolute_difference_as_percent_of_the_mean_size": 61.7, "mean_absolute_difference_in_changes_between_members_as_percent_of_their_mean_size": 47.9}, "rev-vdW-DF2 against r²SCAN+rVV10": {"on_each_member's_sign": {"agree": 2, "disagree": 1}, "on_each_pair's_order": {"agree": 3, "disagree": 0}, "mean_difference": 0.0467, "mean_absolute_difference_as_percent_of_the_mean_size": 32.1, "mean_absolute_difference_in_changes_between_members_as_percent_of_their_mean_size": 30.1}, "ωB97M-V against r²SCAN+rVV10": {"on_each_member's_sign": {"agree": 1, "disagree": 1}, "on_each_pair's_order": {"agree": 1, "disagree": 0}, "mean_difference": 0.18, "mean_absolute_difference_as_percent_of_the_mean_size": 67.9, "mean_absolute_difference_in_changes_between_members_as_percent_of_their_mean_size": 3.8}, "RPBE against r²SCAN+rVV10": {"on_each_member's_sign": {"agree": 2, "disagree": 1}, "on_each_pair's_order": {"agree": 3, "disagree": 0}, "mean_difference": 0.507, "mean_absolute_difference_as_percent_of_the_mean_size": 187.7, "mean_absolute_difference_in_changes_between_members_as_percent_of_their_mean_size": 137.0}}}, {"quantity": "the adsorption energy, in eV", "methods_and_checks": ["Plane-wave PAW DFT on slabs in the DFT code, with no zero-point terms. A learned potential proposed the structures, r²SCAN+rVV10 converged them, and any other method is a single point on those. This sort of step missed our check against measurements. Against 4 measured apparent activation energies, of silanes with silica's OH and of water with Al–CH₃, with zero-point terms added, r²SCAN+rVV10 was off by 0.27 eV on average (31% of their mean size), and too low in 2. On the same structures the error was 0.26 eV (30%) in HSE06-D3(BJ), 0.28 eV (33%) in rev-vdW-DF2, 0.48 eV (56%) in RPBE. Of 5 differences over 0.3 eV between those cases, r²SCAN+rVV10 had the right sign in 3, and was off by 0.45 eV (55%) on average. One reference was measured in supercritical CO₂, and one is our slope through two measured rates. No barrier of a metal precursor, or on a nitride, was checked. As a rough test of energies, one molecule's ligand exchanges in r²SCAN+rVV10 released this share of a whole cycle's measured heat, which includes the film's condensation: 72% for Al₂O₃. RPBE has no dispersion term, so can put a state that dispersion binds, as it does a large adsorbed molecule, far too high. The methods' agreement is therefore also counted without it."], "members": [{"member": "amorphous InGaZnO₄ with 6.9 OH per nm²", "note": "Its own record lists a doubt. It lies at whichever site of one amorphous patch its own search chose, so a difference from another member can be that of their sites.", "r²SCAN+rVV10": -1.03, "HSE06-D3(BJ)": -0.86, "rev-vdW-DF2": -0.86, "RPBE": -0.16}, {"member": "hydroxylated monoclinic HfO₂(-111), with 2.3 terminal OH and 2.3 bridging OH per nm²", "note": "Its own record lists a doubt. In its adsorbed state a bond of the surface's own has already changed.", "r²SCAN+rVV10": -1.47, "HSE06-D3(BJ)": -1.4, "rev-vdW-DF2": -1.31, "RPBE": -0.83, "ωB97M-V": -1.36}, {"member": "hydroxylated α-Al₂O₃(0001), with 15.3 bridging OH per nm²", "note": "Its own record lists a doubt.", "r²SCAN+rVV10": -0.7, "HSE06-D3(BJ)": -0.67, "rev-vdW-DF2": -0.66, "RPBE": -0.3, "ωB97M-V": -0.66}], "agreement": {"margin": 0.03, "all methods but RPBE": {"on_each_member's_sign": {"agree": 3, "disagree": 0}, "on_each_pair's_order": {"agree": 3, "disagree": 0}}, "all methods": {"on_each_member's_sign": {"agree": 3, "disagree": 0}, "on_each_pair's_order": {"agree": 2, "disagree": 1}}, "HSE06-D3(BJ) against r²SCAN+rVV10": {"on_each_member's_sign": {"agree": 3, "disagree": 0}, "on_each_pair's_order": {"agree": 3, "disagree": 0}, "mean_difference": 0.09, "mean_absolute_difference_as_percent_of_the_mean_size": 8.4, "mean_absolute_difference_in_changes_between_members_as_percent_of_their_mean_size": 18.2}, "rev-vdW-DF2 against r²SCAN+rVV10": {"on_each_member's_sign": {"agree": 3, "disagree": 0}, "on_each_pair's_order": {"agree": 3, "disagree": 0}, "mean_difference": 0.123, "mean_absolute_difference_as_percent_of_the_mean_size": 11.6, "mean_absolute_difference_in_changes_between_members_as_percent_of_their_mean_size": 16.9}, "ωB97M-V against r²SCAN+rVV10": {"on_each_member's_sign": {"agree": 2, "disagree": 0}, "on_each_pair's_order": {"agree": 1, "disagree": 0}, "mean_difference": 0.075, "mean_absolute_difference_as_percent_of_the_mean_size": 6.9, "mean_absolute_difference_in_changes_between_members_as_percent_of_their_mean_size": 9.1}, "RPBE against r²SCAN+rVV10": {"on_each_member's_sign": {"agree": 3, "disagree": 0}, "on_each_pair's_order": {"agree": 2, "disagree": 1}, "mean_difference": 0.637, "mean_absolute_difference_as_percent_of_the_mean_size": 59.7, "mean_absolute_difference_in_changes_between_members_as_percent_of_their_mean_size": 61.0}}}, {"quantity": "the reaction energy, in eV", "methods_and_checks": ["Plane-wave PAW DFT on slabs in the DFT code, with no zero-point terms. A learned potential proposed the structures, r²SCAN+rVV10 converged them, and any other method is a single point on those. This sort of step missed our check against measurements. Against 4 measured apparent activation energies, of silanes with silica's OH and of water with Al–CH₃, with zero-point terms added, r²SCAN+rVV10 was off by 0.27 eV on average (31% of their mean size), and too low in 2. On the same structures the error was 0.26 eV (30%) in HSE06-D3(BJ), 0.28 eV (33%) in rev-vdW-DF2, 0.48 eV (56%) in RPBE. Of 5 differences over 0.3 eV between those cases, r²SCAN+rVV10 had the right sign in 3, and was off by 0.45 eV (55%) on average. One reference was measured in supercritical CO₂, and one is our slope through two measured rates. No barrier of a metal precursor, or on a nitride, was checked. As a rough test of energies, one molecule's ligand exchanges in r²SCAN+rVV10 released this share of a whole cycle's measured heat, which includes the film's condensation: 72% for Al₂O₃. RPBE has no dispersion term, so can put a state that dispersion binds, as it does a large adsorbed molecule, far too high. The methods' agreement is therefore also counted without it."], "members": [{"member": "amorphous InGaZnO₄ with 6.9 OH per nm²", "note": "Its own record lists a doubt. In RPBE another of its products lies lower. It lies at whichever site of one amorphous patch its own search chose, so a difference from another member can be that of their sites.", "r²SCAN+rVV10": -0.02, "HSE06-D3(BJ)": -0.1, "rev-vdW-DF2": -0.07, "RPBE": 0.01}, {"member": "hydroxylated monoclinic HfO₂(-111), with 2.3 terminal OH and 2.3 bridging OH per nm²", "note": "Its own record lists a doubt. In RPBE another of its products lies lower.", "r²SCAN+rVV10": 0.07, "HSE06-D3(BJ)": 0.19, "rev-vdW-DF2": 0.07, "RPBE": 0.54, "ωB97M-V": 0.1}, {"member": "hydroxylated α-Al₂O₃(0001), with 15.3 bridging OH per nm²", "note": "Its own record lists a doubt.", "r²SCAN+rVV10": 0.17, "HSE06-D3(BJ)": 0.1, "rev-vdW-DF2": 0.13, "RPBE": 0.23, "ωB97M-V": 0.12}], "agreement": {"margin": 0.03, "all methods but RPBE": {"on_each_member's_sign": {"agree": 2, "disagree": 0, "too_close_to_tell": 1}, "on_each_pair's_order": {"agree": 2, "disagree": 1}}, "all methods": {"on_each_member's_sign": {"agree": 2, "disagree": 0, "too_close_to_tell": 1}, "on_each_pair's_order": {"agree": 2, "disagree": 1}}, "HSE06-D3(BJ) against r²SCAN+rVV10": {"on_each_member's_sign": {"agree": 2, "disagree": 0, "too_close_to_tell": 1}, "on_each_pair's_order": {"agree": 2, "disagree": 1}, "mean_difference": -0.01, "mean_absolute_difference_as_percent_of_the_mean_size": 103.8, "mean_absolute_difference_in_changes_between_members_as_percent_of_their_mean_size": 105.3}, "rev-vdW-DF2 against r²SCAN+rVV10": {"on_each_member's_sign": {"agree": 2, "disagree": 0, "too_close_to_tell": 1}, "on_each_pair's_order": {"agree": 3, "disagree": 0}, "mean_difference": -0.03, "mean_absolute_difference_as_percent_of_the_mean_size": 34.6, "mean_absolute_difference_in_changes_between_members_as_percent_of_their_mean_size": 26.3}, "ωB97M-V against r²SCAN+rVV10": {"on_each_member's_sign": {"agree": 2, "disagree": 0}, "on_each_pair's_order": {"agree": 0, "disagree": 0, "too_close_to_tell": 1}, "mean_difference": -0.01, "mean_absolute_difference_as_percent_of_the_mean_size": 33.3, "mean_absolute_difference_in_changes_between_members_as_percent_of_their_mean_size": 80.0}, "RPBE against r²SCAN+rVV10": {"on_each_member's_sign": {"agree": 2, "disagree": 0, "too_close_to_tell": 1}, "on_each_pair's_order": {"agree": 2, "disagree": 1}, "mean_difference": 0.187, "mean_absolute_difference_as_percent_of_the_mean_size": 215.4, "mean_absolute_difference_in_changes_between_members_as_percent_of_their_mean_size": 231.6}}}]}